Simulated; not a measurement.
{"formula": "SrCuSF", "space_group": "P4/nmm", "property": "infrared spectrum", "method": {"name": "r²SCAN, from the harmonic vibrations at Γ and the Born charges", "program": "dft", "known_error": "In our tests of r²SCAN on 200 measured infrared and Raman lines of 41 crystals, half of the frequencies were within 1.6% and nine in ten within 7%, soft ones worst, but no intensity was compared with a measurement."}, "notes": ["By symmetry, the optical modes are 2A1g + 2B1g + 4Eg, seen in Raman spectra alone; and 3A2u + 3Eu, seen in infrared spectra alone.", "The lines are at their harmonic, transverse frequencies. Stability away from Γ wasn't calculated. Only some are described one by one, mostly the strongest. Intensities are areas, averaged over directions and for a mole of the formula as it's written. A relative one has the largest as 100, and is null where symmetry forbids the line. Brackets give the direction of the field that is absorbed. Only the main shares of the kinetic energy are given. A line with no motion named may still stretch bonds.", "The remaining notes are on the crystal's structure and ground state.", "r²SCAN puts Cu's and Ag's filled d levels too high, so such a compound's gap is typically 0.6 to 1.1 eV too narrow, and can close."], "structure": {"origin_choice": 2, "cell": {"a": 3.935, "c": 8.663}, "sites": [["Sr", "2c", 0.25, 0.25, 0.3308], ["Cu", "2a", 0.75, 0.25, 0], ["S", "2c", 0.25, 0.25, 0.8396], ["F", "2b", 0.75, 0.25, 0.5]], "relaxed_in": "r²SCAN", "starting_structure": "a calculated one from the Materials Project"}, "values": {"infrared_active_lines": 6, "strongest_line_cm-1": 155, "its_intensity_km_per_mol": 385, "total_intensity_km_per_mol": 1067, "highest_polar_longitudinal_frequency_cm-1": 400, "lines": [{"frequency_cm-1": 69, "symmetry": "Eu (⊥ c)", "relative_intensity": 0, "raman_active": false, "kinetic_energy": "Cu 63%, Sr 30%"}, {"frequency_cm-1": 114, "symmetry": "A2u (∥ c)", "relative_intensity": 3, "raman_active": false, "kinetic_energy": "Cu 54%, Sr 38%"}, {"frequency_cm-1": 155, "symmetry": "Eu (⊥ c)", "relative_intensity": 100, "raman_active": false, "kinetic_energy": "S 84%", "motion": "stretches Cu–S"}, {"frequency_cm-1": 169, "symmetry": "A2u (∥ c)", "relative_intensity": 48, "raman_active": false, "kinetic_energy": "S 71%", "motion": "stretches Cu–S"}, {"frequency_cm-1": 242, "symmetry": "Eu (⊥ c)", "relative_intensity": 71, "raman_active": false, "kinetic_energy": "F 82%, Sr 17%", "motion": "stretches Sr–F"}, {"frequency_cm-1": 322, "symmetry": "A2u (∥ c)", "relative_intensity": 55, "raman_active": false, "kinetic_energy": "F 80%", "motion": "stretches Sr–F"}, {"frequency_cm-1": 328, "symmetry": "Eg", "relative_intensity": null, "raman_active": true, "kinetic_energy": "F 97%", "motion": "stretches Sr–F"}], "all_absorbing_lines_cm-1": [69, 114, 155, 169, 242, 322], "their_relative_intensities": [0, 3, 100, 48, 71, 55]}, "ground_state": {"method": "r²SCAN", "program": "dft", "energy_above_hull_meV_per_atom": 0, "magnetic_order": "none"}, "notes_on_the_results": {"notes": ["The Born charges, as means over directions and each element's atoms, are 2.78 for Sr, 0.75 for Cu, −1.94 for S and −1.59 for F."]}, "run_times": {"this_property": ["r²SCAN DFPT Γ-point phonons, permittivity and Born charges with their ground state (8 atoms, 100 k-points, 400-point k-mesh for the field's response in a reduced basis): 46 s on 16 vCPUs (AMD EPYC)."]}}